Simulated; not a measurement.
{"formula": "Sb2Br9", "space_group": "P-3m1", "property": "relaxed structure and formation energy", "method": {"name": "r²SCAN+rVV10", "program": "dft", "known_error": "On layered crystals in our tests, it missed measured formation enthalpies by 0.08 eV per atom and volumes by 1.9% on average. Its competing phases and elements may have used any of our builds. Put on one zero, their energies agreed within 0.13 meV per atom in nine of ten, but about one magnetic run in fifty ended in another state."}, "notes": ["A learned potential took the relaxation's first steps, and DFT finished it. No distortion of lower symmetry was looked for, except any that an order of spins or orbitals brings, so the crystal may be unstable against one.", "The values with spin–orbit coupling rest on a further run, with no atom moved. All the others leave it out.", "The hull is built from a list of measured and predicted phases of these elements, in the same method. Most of those were relaxed by a learned potential and then loosely by DFT, which in a few left the potential's cell as it was.", "The states at the Fermi level are averaged over about 0.1 eV.", "A label such as Br1 counts that element's sites, in the structure's order.", "Our list of phases has no other structure of this formula, so none was compared."], "caution": "Some of these results are doubtful; see the notes after them.", "structure": {"cell": {"a": 7.437, "c": 9.212}, "sites": [["Sb", "2d", "1/3", "2/3", 0.1928], ["Br", "3e", 0.5, 0, 0], ["Br", "6i", 0.1658, 0.8342, 0.3292]], "relaxed_in": "r²SCAN+rVV10", "before_relaxation": {"source": "a calculated one from the Materials Project", "space_group": "P-3m1", "cell": {"a": 7.792, "c": 9.321}, "sites": [["Sb", "2d", "1/3", "2/3", 0.1869], ["Br", "3e", 0.5, 0, 0], ["Br", "6i", 0.174, 0.826, 0.3292]]}}, "values": {"formation_energy_eV_per_atom": -0.357, "energy_above_hull_meV_per_atom": 125, "cohesive_energy_eV_per_atom": 2.08, "band_gap_eV": 0.0, "states_at_fermi_level_per_eV_per_atom": 0.27, "unenhanced_sommerfeld_coefficient_mJ_per_K2_per_mol_of_atoms": 0.64, "density_g_per_cm3": 3.62, "volume_Å3_per_atom": 40.11, "magnetic_order": "none", "formation_energy_with_spin_orbit_eV_per_atom": -0.357, "band_gap_with_spin_orbit_eV": 0.0, "states_at_fermi_level_with_spin_orbit_per_eV_per_atom": 0.29, "dimensions_of_bonding": 2, "is_polar": false, "nearest_neighbours_Å": {"Sb–Br": 2.5}, "neighbours": {"Sb": "6 Br (3 at 2.50 and 3 at 2.79 Å)", "Br1": "2 Sb at 2.79 Å (180° apart)", "Br2": "1 Sb at 2.50 Å"}, "lowest_mixture_of_other_formulas": [{"formula": "SbBr3", "space_group": "Pnma", "share_of_atoms": 0.727, "formation_energy_eV_per_atom": -0.663, "structure_is_from": "the Materials Project"}, {"formula": "Br2", "share_of_atoms": 0.273}], "energy_above_that_mixture_meV_per_atom": 125}, "notes_on_the_results": {"notes": ["In a separate calculation of its elastic constants at 0 K, a strain lowered the structure's energy, so it came out mechanically unstable. These values are for it undistorted.", "Through its 6 Br, Sb shares corners with 3 Sb (Sb–Br–Sb 180°).", "The strongest bonds, judged by their lengths, form layers, and the shortest contact between those is Br–Br at 3.80 Å.", "The formation energy is relative to rhombohedral Sb and solid Br₂.", "The relaxed crystal is itself among the listed phases, one from the Materials Project, and the Materials Project or the COD lists a sample in its space group.", "No moments survive from a start with parallel spins. The first, coarse run had moments, which died in the relaxation.", "By the formula's charges, its Sb has a partly filled s shell, so in the real crystal those ions may split into two valences and open a gap. In our tests BaBiO₃, SrBiO₃ and BiO₂ were metals with one Bi site, but had gaps in lower forms with two."]}, "run_times": {"relaxation_and_ground_state": ["r²SCAN+rVV10 single point, 3 runs (11 atoms): from 14 s (4×4×4 k-mesh, light settings) to 20 s (4×4×4 k-mesh, spin-polarised, light settings) on 4 vCPUs, summing to 54 s.", "r²SCAN+rVV10 relaxation, 3 runs (11 atoms): from 15 s (288 k-points, 5 steps) to 24 s (100 k-points, spin-polarised, 7 steps) on 16 vCPUs (AMD EPYC), summing to 58 s.", "r²SCAN+rVV10 single point with band energies (11 atoms, 135 k-points, bands at 84 k-points): 11 s on 16 vCPUs (AMD EPYC).", "r²SCAN+rVV10 single point with density of states (11 atoms, 4×4×4 k-mesh, 8×8×8 k-mesh for the density of states): 10 s on 16 vCPUs (AMD EPYC).", "r²SCAN+rVV10+SOC single point with density of states (11 atoms, 4×4×4 k-mesh, 8×8×8 k-mesh for the density of states): 23 s on 16 vCPUs (AMD EPYC).", "Together these used 31 vCPU-minutes."]}}